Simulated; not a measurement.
{"film": "amorphous Ga–Zn oxide (Ga:Zn = 1:1)", "defect": "one added F", "series": "Added F atoms in amorphous Ga–Zn oxide (Ga:Zn = 1:1), from site to site", "method": "Plane-wave PAW DFT in our DFT code, at the one k-point (¼, ¼, ¼) and at the film's own fixed lattice. r²SCAN found the structures, with the middle of a smooth cutoff at 330 eV in the searches and then at 540 eV. HSE06, DD-PBE0 and HISS are single points at those structures, at 510 eV. DD-PBE0 has 1/ε∞ = 0.306 of exact exchange, by the film's calculated ε∞, and HISS is a double range-separated hybrid. An even number of electrons was relaxed without spin, and then tested for a lower magnetic state in r²SCAN, but not in the hybrids. \"HSE06, relaxed\" is no single point, but has each structure converged again in HSE06. At each charge DFT relaxed starting structures about the site. Where a first round of those gave a form of the wanted sort, with an even number of electrons, a learned potential proposed more. The lowest form of that sort was taken, which needn't be the lowest in the cell. Where hops were searched, it then settled, step by step, into any lower minimum that it reaches with its charge kept, either over less than 0.2 eV or, if that minimum is no hop away, by a way no higher than its lowest hop. The film wasn't annealed about it. Only the ion F⁻ was searched, between the film's atoms or in the place of an O that it pushes out. The first starts lay within about 3.5 Å of the chosen O, and were followed wherever they relaxed to. A formation energy has the Fermi level at the same method's conduction edge, counts F from ½F₂ at rest, and has Kumagai and Oba's correction for a charge's images. The edges are from a 2×2×2 mesh through Γ. Electrons that spread over more than a quarter of the atoms are the band's, and give no value. Atoms' charges and spins, lengths and harmonic wavenumbers are r²SCAN's, the last with all but the defect's own atoms held. A free energy adds the ideal gases, those atoms' modes and an O₂'s spin states, less the chosen O's three modes for each O of the film that those atoms include or replace, and no other change in the film's vibrations or edges. To see whether the glass itself had relaxed, each of r²SCAN's forms was undone and relaxed, which can miss a gain. A form one hop away wasn't, and may include one. It's the end of a hop that was recorded, and others may end lower. In, Ga and Zn count as bonded to O, F or N within 2.65, 2.35 and 2.5 Å, and to Cl within 0.35 more. Two anions are bonded within 2.1 Å, or 2.3 with Cl. A metal's count of O leaves out an added O₂. Its bond to O is broken or made if it passes that length by 0.15 Å on both sides. Coordinates are in Å from the middle of the defect's anions, or from the O that has most of a lone hole, as are a form's distances to the chosen site and to other forms. The film's change leaves out any atom that is added or taken out, with its bonds.", "film's_making": "The film is modelled by 8 cubic, periodic and stoichiometric cells of 162 atoms, with no surface and no hydrogen of their own. A learned potential cooled each from a melt, at 10 K/ps from 1,900 to 700 K, at no pressure. r²SCAN relaxed the cells to zero pressure, though a cube keeps a shear stress of about 1 GPa, and aged them: it put a vacancy (neutral, and +2) or a proton at each O, or a hydride beside each metal atom, relaxed, undid that and relaxed again, and kept any form that was over 0.04 eV lower with no O–O or metal–metal bond. A wider search can still find lower ones. A sputtered or ALD film isn't made so, and its structure may differ.", "known_errors": "At 30 sites of ten such defects in three compositions, r²SCAN's search was repeated with up to twice the starts and other random shakes. Of their 55 forms, 51 kept their energy within 0.05 eV. The other four differed by 0.3 to 0.5 eV (20 to 35% of r²SCAN's mean gap), two each way, so a search can miss a lower form. In cells four times as large, relaxed again in r²SCAN at the lower cutoff and with no new search, 55 formation energies moved by 0.13 eV, and 39 levels by 0.12 (root mean squares; both about 9% of that gap). Those of charged added O, of two holes and of two trapped electrons moved by up to 0.5. At the same structures, 16 r²SCAN levels differed in VASP by 0.04 eV, and 47 formation energies by 0.08 (root mean squares; 3 and 6% of that gap).", "lab_check": "No energy or level of this defect in an amorphous film was compared with a measurement, so those and their trends with composition are unchecked. In crystals, the enthalpies of making ZnF₂ and GaF₃ from their metals' oxides and F₂, with O₂ given off, were compared with measured ones, at 298 K and with r²SCAN's harmonic modes. HSE06's were 2.5% off (0.05 eV for each F; a root mean square), within our bar of 0.2 eV, r²SCAN's and DD-PBE0's 3%, and HISS's 6%. HSE06's gap of amorphous InGaZnO₄ is 21% under measured ones, and DD-PBE0's and HISS's are 8 to 9% over.", "cell": {"atoms": "Ga36 Zn36 O90", "side_Å": 12.66, "film's_density_g/cm³": 5.17}, "site": "cell 6, site 107, an O that was chosen at random, apart from its cell's others", "cell's_gap_eV": {"r²SCAN": 1.76, "HSE06": 2.97, "DD-PBE0": 4.23, "HISS": 3.91, "HSE06, relaxed": 2.98}, "calculated_static_permittivity_in_the_correction": 10.8, "charges": [{"charge": "−1", "starting_structures": "45", "it_is": "a fluoride ion", "its_anions": [{"atom": "F", "its_metals_(and_how_many_O_each_has)": "Ga at 1.89 Å (4 O), Zn at 2.07 Å (4 O)", "Bader_charge_e": -0.8}], "from_the_chosen_site_Å": 4.56, "film's_change": {"furthest_move": "O by 0.48 Å"}, "atoms_within_3.5_Å_xyz": "F 0.00 0.00 0.00; Ga -0.98 -1.41 -0.79; Zn 1.20 0.49 1.61; O -0.53 1.70 1.94; O -0.11 -1.14 -2.37; O 2.64 -0.45 0.45; O -2.52 -0.44 -0.92; O -1.13 -2.42 0.72; Zn -2.47 1.48 -0.88; Zn 2.87 0.77 -1.00; O 1.76 2.52 -0.98; Ga -2.24 1.00 2.14; O -1.22 2.94 -0.73; Ga 0.81 0.20 -3.26; O 1.16 -0.75 3.10; O -0.35 1.61 -2.99", "its_own_atoms'_wavenumbers_cm⁻¹": [462, 210, 201], "formation_energy_eV": {"r²SCAN": -3.43, "HSE06": -3.44, "DD-PBE0": -4.02, "HISS": -4.01, "HSE06, relaxed": -3.45}, "of_which_the_images'_correction_in_r²SCAN_eV": 0.13, "to_add_for_a_free_energy_eV": {"against": "1 bar of F₂", "100 °C": 0.32, "250 °C": 0.45}}], "note_on_the_runs": "A run of rough relaxations has up to four, with the time of all and the steps of the longest.", "run_times": ["rough r²SCAN relaxations of a search, in our DFT code, 14 runs (162 to 163 atoms): 56 to 1,064 s each on 4 vCPUs (AMD EPYC, Intel Xeon).", "relaxations with a learned potential, and not DFT (163 atoms): 6 s on one shared H100.", "r²SCAN relaxation and single point, in our DFT code, 2 runs (162 to 163 atoms): 506 to 550 s each on 8 vCPUs (Intel Xeon).", "single points in HSE06, DD-PBE0, HISS, with the search for lower states, in our DFT code, 2 runs (162 to 163 atoms): 37 to 62 s each on one H100.", "HSE06 relaxation and single point, in our DFT code, 2 runs (162 to 163 atoms): 20 to 21 s each on one H100.", "r²SCAN force constants by finite differences, in our DFT code, 2 runs (162 to 163 atoms): 206 to 306 s each on 8 vCPUs (AMD EPYC, Intel Xeon).", "the molecule F₂ in each method, with its modes, in our DFT code (2 atoms): 326 s on 8 vCPUs (Intel Xeon).", "single points in r²SCAN, HSE06, DD-PBE0, HISS, with the search for lower states, in our DFT code (162 atoms): 131 s on one H100.", "single points in HSE06, with the search for lower states, in our DFT code (162 atoms): 38 s on one H100."]}